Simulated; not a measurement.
{"formula": "NiV4S8", "space_group": "C2/m", "property": "surface energy and band edges", "of": {"face": "(2 0 -1)", "terminations": ["half a plane of Ni, with S at 1.25 Å, 2 S at 1.41 Å, S at 1.64 Å and 3 V at 2.76 Å beneath it as cut", "half a plane of Ni, with S at 1.27 Å, 2 S at 1.39 Å, S at 1.62 Å and V at 2.71 Å beneath it as cut"]}, "method": {"name": "r²SCAN on a slab", "program": "dft", "known_error": "Magnets with a gap are untested, and on ten faces of other crystals ionisation energies were on average 0.8 eV too low in r²SCAN and 0.4 eV off in HSE06, and up to 1.7 and 1.1 too low."}, "notes": ["Those differ slightly, which adds to the error of any difference between the runs, and can by itself fail a check.", "The band edges given are the crystal's own.", "The surface stress is rough: in our test on one face of a metal, it went from 0.8 to 1.9 N/m with the mesh and the thickness.", "The moments are sizes, for each element's outermost atoms, however deep those lie. Each is within a sphere whose radius is about 0.4 of its atom's shortest bond, so a change in that bond at the face changes the value by that alone.", "The cut leaves half of one plane on each side, and a face that ends in a whole plane can have very different values.", "The cut breaks 7.6 Ni–S (2.40 to 2.45 Å) and 2.5 Ni–V (2.88 to 2.89 Å) bonds per nm², for the two new faces together.", "The slab's two sides differ, so its energy and stress are their means, and any pair of numbers is in the order of the terminations.", "The slab's atoms weren't shaken in DFT, so any distortion that orders the orbitals at the face may have been missed. In our tests with a U on six faces whose ions have a choice of orbitals, shaking lowered two surface energies, by 12 and 23%.", "The slab is bare and stoichiometric. A learned potential (PET-OMat) chose its cut and starting positions, from which r²SCAN relaxed it, with its middle held. A reconstruction may have been missed.", "The remaining notes are on the crystal's structure and ground state.", "r²SCAN's large moments can open a gap in a chalcogenide or pnictide of Fe, Co or Ni that is really a metal, as FeSe is, though a real gap may also be over twice as wide.", "r²SCAN can choose the wrong magnetic order, or give one to a crystal that really has none."], "caution": "Some of these results are doubtful; see the notes after them.", "structure": {"cell": {"a": 11.195, "b": 6.789, "c": 7.993, "beta": 133.49}, "sites": [["Ni", "2a", 0, 0, 0], ["V", "4h", 0, 0.2805, 0.5], ["V", "4i", 0.2762, 0, 0.0391], ["S", "4i", 0.0136, 0, 0.318], ["S", "4i", 0.4415, 0, 0.6581], ["S", "8j", 0.2093, 0.2474, 0.1684]], "relaxed_in": "r²SCAN", "starting_structure": "a calculated one from the Materials Project", "slab": {"atoms": 104, "thickness_A": 22.4, "surface_cell": {"a": 6.79, "b": 11.6, "gamma": 90.0}}}, "values": {"mean_surface_energy_J_per_m2": 0.36, "ionisation_energy_eV": [5.41, 5.44], "electron_affinity_eV": [5.18, 5.22], "work_function_eV": [5.35, 5.39], "mean_tensile_surface_stress_averaged_over_directions_N_per_m": 0.2, "outer_atoms_move_out_from_slab_middle_A": [{"Ni": -0.57}, {"Ni": -0.56}], "moment_within_spheres_of_topmost_atoms_μB": [{"Ni": 0.91, "V": 1.37}, {"Ni": 0.94, "V": 1.29}], "their_moment_within_spheres_in_the_crystal_μB": [{"Ni": 1.25, "V": 1.37}, {"Ni": 1.25, "V": 1.27}]}, "ground_state": {"method": "r²SCAN", "program": "dft", "energy_above_hull_meV_per_atom": 22, "magnetic_order": "antiferromagnetic"}, "notes_on_the_results": {"notes": ["The slab was started in the crystal's magnetic order, and no other was tried, but the spins of some Ni atoms near a face turned over.", "The slab has next to no gap. That may be because its faces have states of their own or charge passes between them, but also because its d or f electrons have filled other orbitals than in the crystal, so all its values are doubtful.", "A calculation of the band edges in HSE06 failed.", "Another cut of this face gives 0.41 J/m², as the mean of its two sides.", "The remaining notes are on the crystal's structure and ground state.", "In its magnetic order, a distortion shifts atoms by up to 0.03 Å, which is averaged out in the structure that is given."]}, "run_times": {"this_property": ["The learned potential PET-OMat, first guess at the structure, which DFT may not use (26 atoms): 10 s on 4 vCPUs (AMD EPYC).", "The learned potential PET-OMat, screening and relaxations of candidate slabs, 4 runs: from 61 s (at most 96 atoms, 1 face) to 6.8 min (at most 200 atoms, 6 faces) on 16 vCPUs, summing to 15 min.", "r²SCAN single point, 10 runs (spin-polarised, cell with vacuum): from 4.2 min (156 atoms, 10 k-points) to 44 min (156 atoms, 27 k-points) on 32 vCPUs, summing to 2.6 h.", "r²SCAN single point, 25 runs (spin-polarised): from 31 s (52 atoms, 6 k-points, cell with vacuum) to 6.3 min (78 atoms, 40 k-points, cell with vacuum) on 16 vCPUs, summing to 73 min.", "r²SCAN single point, 3 runs (26 atoms, spin-polarised): from 4.1 min (9 k-points, cell with vacuum) to 45 min (567 k-points) on 16 vCPUs (AMD EPYC), summing to 55 min.", "r²SCAN relaxation in a fixed cell, 10 runs (spin-polarised, cell with vacuum): from 50 s (26 atoms, 16 k-points, 6 steps) to 11 min (104 atoms, 8 k-points, 8 steps) on 16 vCPUs, summing to 44 min.", "r²SCAN relaxation in a fixed cell, 5 runs (spin-polarised, cell with vacuum): from 7.0 min (104 atoms, 24 k-points, 6 steps) to 15 min (156 atoms, 12 k-points, 8 steps) on 32 vCPUs, summing to 50 min.", "HSE06 single point with band energies (26 atoms, 18 k-points, bands at 4 k-points, spin-polarised): 2.6 min on 16 vCPUs (AMD EPYC).", "PBEsol+U single point, 6 runs (26 atoms, 9 k-points, spin-polarised): 27 to 57 s each on 4 vCPUs (AMD EPYC), summing to 4.5 min.", "PBEsol+U search for the lowest filling of the orbitals (26 atoms, 9 k-points, spin-polarised, light settings): 9.1 min on 4 vCPUs (AMD EPYC).", "HSE06 single point with band energies (26 atoms, 18 k-points, bands at 4 k-points, spin-polarised): 18 min on 16 vCPUs (AMD EPYC).", "r²SCAN single point with band energies (26 atoms, 18 k-points, bands at 1 k-point, spin-polarised): 33 s on 4 vCPUs (AMD EPYC).", "r²SCAN single point with band energies (104 atoms, 40 k-points, bands at 14 k-points, spin-polarised, cell with vacuum): 13 min on 32 vCPUs (Intel Xeon).", "r²SCAN single point with band energies (26 atoms, 50 k-points, bands at 1 k-point, spin-polarised): 27 s on 16 vCPUs (AMD EPYC).", "HSE06 single point, with its SCF unconverged, 4 runs (104 atoms, 3 k-points, spin-polarised, cell with vacuum): 14 to 64 min each on 32 vCPUs, summing to 2.2 h.", "HSE06 single point, with its SCF unconverged, 3 runs (52 atoms, 6 k-points, spin-polarised, cell with vacuum): 10 to 12 min each on 16 vCPUs (AMD EPYC), summing to 33 min.", "r²SCAN relaxation in a fixed cell (26 atoms, 36 k-points, spin-polarised, cell with vacuum, 4 steps): 5.8 min on 16 vCPUs (AMD EPYC).", "r²SCAN relaxation in a fixed cell, 2 runs (52 atoms, spin-polarised, cell with vacuum, 8 steps): 53 min (8 k-points) and 89 min (36 k-points) on 32 vCPUs (AMD EPYC).", "r²SCAN relaxation in a fixed cell, with its SCF unconverged, 2 runs (52 atoms, spin-polarised, cell with vacuum): 12 min (8 k-points) and 25 min (36 k-points) on 16 vCPUs (AMD EPYC).", "HSE06 single point (26 atoms, 9 k-points, spin-polarised, cell with vacuum): 36 min on 16 vCPUs (AMD EPYC).", "HSE06 single point, unfinished, 3 runs (52 atoms, 6 k-points, spin-polarised, cell with vacuum): 5.0 h each on 16 vCPUs (AMD EPYC), summing to 15 h.", "Together these used 590 vCPU-hours.", "These runs were for 6 cuts of its faces together."]}}